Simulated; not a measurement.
{"formula": "CaSc6Se8", "space_group": "Fm-3m", "property": "orbital make-up of the electronic states", "method": {"name": "r²SCAN, with Löwdin's projections of the states", "program": "our DFT code", "known_error": "In our tests on 61 crystals, our DFT code and VASP agreed within 0.05 eV on a centre and 1 point on a share nine times in ten, but another choice of orbitals often changes a share by 10 to 60% of itself, and typically moves a centre by 0.1 eV, or by 0.3 for an early metal's d and 0.7 for a metal's p."}, "notes": ["Our DFT code projects the states on free atoms' orbitals, made orthogonal by Löwdin's method, and our own script averages over energy, so counts and shares are approximate.", "A shell's centre is the mean energy of the middle 80% of its filled states, over all its element's atoms, and its marks are the means around their 10% and 90% points. Its count includes its share of the bonds, so a formally empty shell has one too.", "Energies are from the Fermi level, and states are counted down to −17 eV. A shell may have gaps between its marks, so its centre is a mean and needn't be a level. Weight in a distant band can pull a mark far out, and the centre too.", "Densities of states are of both spins, and are converged to about 5%, except beside narrow peaks and in dips. Those at the Fermi level are averaged over about 0.1 eV, so beside a steep edge they take in its tail.", "The rest of the states lies in shells that aren't named, such as most elements' outer s, or in no orbital, as between the atoms. Most metals' empty p shells aren't projected on, so their neighbours' counts and shares take in part of that weight.", "The empty d shell of Ca is projected on for the shares, and not for the counts.", "The d shells of Ca and Sc are wide enough to take in part of the neighbours' states, so their weight in the filled states and at the Fermi level can be too high.", "These states are calculated without spin–orbit coupling, which would split Se 4p."], "values": {"filled_shells": {"Sc 3d": {"electrons_per_atom": 1.9, "centre_eV": -3.48, "lower_mark_eV": null, "upper_mark_eV": -0.3}, "Se 4p": {"electrons_per_atom": 4.8, "centre_eV": -4.51, "lower_mark_eV": -6.1, "upper_mark_eV": -2.9}}, "states_at_the_fermi_level_per_eV_per_atom": 0.38, "mean_states_per_eV_per_atom_in_ranges_from_the_fermi_level": {"−1.5 to 0 eV": 0.18, "−0.3 to 0 eV": 0.29, "0 to 0.3 eV": 0.43, "0 to 1.5 eV": 1.18}, "shares_at_the_fermi_level_percent": {"Sc 3d": 85, "Se 4p": 8, "Ca 3d": 2, "the rest": 6}, "states_at_the_fermi_level_per_eV_per_atom_of_its_element": {"Ca 3d": 0.13, "Sc 3d": 0.81, "Se 4p": 0.055}}, "structure": {"cell": {"a": 10.945}, "sites": [["Ca", "4a", 0, 0, 0], ["Sc", "24d", 0, 0.25, 0.25], ["Se", "8c", 0.25, 0.25, 0.25], ["Se", "24e", 0.2593, 0, 0]], "relaxed_in": "r²SCAN", "starting_structure": "a calculated one from the Alexandria database"}, "ground_state": {"method": "r²SCAN", "program": "our DFT code", "energy_above_hull_meV_per_atom": 56, "magnetic_order": "none"}, "notes_on_the_results": {"notes": ["Part of Sc 3d lies far down, among the s bands, which pull its lower mark down to −9.0 eV, so that isn't given as a value.", "Within 1.5 eV of the Fermi level the density of states, per eV and atom and averaged over about 0.1 eV, is highest (2.50) at the upper end of that range. Unaveraged, it is under 0.002, as in a gap or a very light band, from about −2.07 to −1.37 eV."]}, "run_times": {"this_property": ["Our DFT code, r²SCAN single point with density of states, 2 runs (15 atoms, 6×6×6 k-mesh, 11×11×11 k-mesh for the density of states): 12 to 29 s each on 16 vCPUs.", "Of these, the runs added for the analysis of the shells (methods run: r²SCAN) used 3.2 vCPU-minutes.", "Of these, the runs added for the analysis of the Fermi level (methods run: r²SCAN) used 7.7 vCPU-minutes.", "A calculation may also rest on runs that weren't added for it."]}}